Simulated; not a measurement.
{"formula": "Hf2ZrInN", "space_group": "P4/mmm", "property": "plasma frequency and Fermi velocity", "method": {"name": "r²SCAN", "program": "The DFT code and BoltzTraP2 26.3.1", "known_error": "In our tests on 28 metals, its plasma frequencies missed the measured ones by 13% in the median and were mostly too high, most of all in the magnets Fe and FeSn, at 1.7 and 2.6 times the measured."}, "notes": ["BoltzTraP2 interpolated the bands from 540 irreducible k-points. The sums over the Fermi surface are at 300 K, without spin–orbit coupling. The plasma frequency is Drude's, unscreened. All electrons are taken to have one mean free path λ, which isn't calculated. Correlations that make electrons heavier are left out."], "values": {"plasma_frequency_eV": 2.12, "rms_fermi_velocity_1e5_m_per_s": 2.74, "resistivity_times_mean_free_path_1e-16_ohm_m2": 36.3, "lowest_plasma_frequency_eV": 2.06, "highest_plasma_frequency_eV": 2.23, "resistivity_times_mean_free_path_along_best_axis_1e-16_ohm_m2": 33.3, "resistivity_times_mean_free_path_along_worst_axis_1e-16_ohm_m2": 38.1}, "structure": {"cell": {"a": 4.356, "c": 4.734}, "sites": [["Hf", "2e", 0, 0.5, 0.5], ["Zr", "1a", 0, 0, 0], ["In", "1c", 0.5, 0.5, 0], ["N", "1b", 0, 0, 0.5]], "relaxed_in": "r²SCAN", "starting_structure": "a calculated one from the Alexandria database"}, "ground_state": {"method": "r²SCAN", "program": "dft", "energy_above_hull_meV_per_atom": 112, "magnetic_order": "none"}, "notes_on_the_results": {"notes": ["The plasma frequency is 2.06 eV in the ab plane and 2.23 along c, with a root mean square of 2.12. On their own k-mesh, these sums have 0.41 states per eV and atom at the Fermi level.", "The resistivity times λ is 38.1 × 10⁻¹⁶ Ω m² in the ab plane and 33.3 along c, with a harmonic mean of 36.3."]}, "run_times": {"this_property": ["r²SCAN single point with band energies, 4 runs (5 atoms, 490 k-points): from 12 s (bands at 90 k-points) to 16 s (bands at 320 k-points) on 4 vCPUs, summing to 54 s.", "r²SCAN single point with band energies (5 atoms, 490 k-points, bands at 540 k-points): 8 s on 16 vCPUs (AMD EPYC).", "BoltzTraP2, band interpolation and Boltzmann transport, 3 runs (5 atoms, 4 bands): from 4 s (90 irreducible k-points) to 5 s (210 irreducible k-points) on 4 vCPUs (AMD EPYC), summing to 13 s.", "Together these used 6.6 vCPU-minutes."]}}